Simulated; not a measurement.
{"formula": "Zn8Se7S", "space_group": "F-43m", "property": "point defect", "of": {"defect": "interstitial S"}, "method": {"name": "r²SCAN supercell at one k-point, searched from several starting structures in PBEsol, corrected for its size, and set against HSE06's band edges, with the energies of the states that are stable or nearly so from a larger supercell of 128 atoms", "program": "VASP 6.6.1, with our DFT code for the band edges and the permittivity, and pydefect 0.10.1 for the correction", "known_error": "This sort of defect wasn't checked systematically, but donors' levels deeper than 0.1 eV were 0.4 eV from measured ones on average, and anion vacancies' 0.6 eV; formation energies were 0.5 eV off for Schottky and Frenkel pairs, nearly all in halides, and a like calculation of neutral oxygen vacancies was 0.8 eV off; those tests had no larger supercell."}, "notes": ["The remaining notes are on the crystal's structure and ground state.", "The gap in r²SCAN is typically 20 to 30% too narrow, by our tests."], "caution": "Some of these results are doubtful; see the notes after them.", "structure": {"cell": {"a": 11.264}, "sites": [["Zn", "16e", 0.1252, 0.1252, 0.1252], ["Zn", "16e", 0.6216, 0.6216, 0.6216], ["Se", "4a", 0, 0, 0], ["Se", "24g", 0.5006, 0.25, 0.25], ["S", "4b", 0.5, 0.5, 0.5]], "relaxed_in": "r²SCAN", "starting_structure": "an ordered model of a disordered alloy, made by putting other elements into a structure from the Materials Project or the Crystallography Open Database and relaxing it with the learned potential PET-OMat"}, "values": {"host_band_gap_eV": 2.47, "stable_charges": [1, 0], "transition_levels": [{"charges": "+1/0", "above_valence_band_eV": 0.31, "below_conduction_band_eV": 2.16}], "formation_energy_with_fermi_level_at_valence_band_top_eV": {"+1": 1.74, "0": 2.05, "-1": 5.46, "-2": 7.31}, "formation_energy_with_fermi_level_in_mid_gap_eV": 2.05, "growth_for_these_energies": {"favours_the_defect": "most", "chemical_potentials_from_elements_at_0_K_eV": {"S": -0.26}, "in_equilibrium_with": ["elemental Se", "solid ZnS from the Materials Project"]}, "opposite_growth": {"chemical_potentials_from_elements_at_0_K_eV": {"S": -1.96}, "in_equilibrium_with": ["elemental Zn", "solid ZnSe from the Materials Project"], "adds_to_formation_energy_eV": 1.7}, "unpaired_electrons": {"+1": 1, "0": 0}, "capture_of_a_carrier": {"charge_before": 1, "captures": "electron", "zero_phonon_line_eV": 2.16, "relaxation_energy_eV": 0.28, "mean_phonon_energy_meV": 33, "huang_rhys_factor": 8.6, "classical_barrier_to_nonradiative_capture_eV": 3.1, "emission_peak_if_radiative_eV": 1.87, "emission_width_at_300_K_eV": 0.3}}, "ground_state": {"method": "r²SCAN", "program": "our DFT code", "energy_above_hull_meV_per_atom": 5, "magnetic_order": "none"}, "notes_on_the_results": {"notes": ["Charges from +2 to −2 were calculated, in a supercell of 64 atoms whose images lie 11.3 Å apart. There, at one mean-value k-point, away from Γ, VASP relaxed 41 defect structures with PBEsol, and then, with r²SCAN, the best at each charge that the defect held. A relaxation stops, often at its first step in the second functional, once it is predicted to gain under 4 meV more in the first or 8 meV in the second, and that gain is counted. One that runs out of steps may have up to 50 meV left. The size correction (after Kumagai and Oba) uses a static permittivity of 9.4.", "Aligned by the mean electrostatic potential, HSE06's valence-band top lies 0.34 eV below r²SCAN's, and its conduction-band bottom 0.22 eV above r²SCAN's, whose gap is 1.91 eV with the supercell's settings. Unless it is said below, a deep level stays put while those edges move, so its depth changes by that edge's shift.", "With r²SCAN, VASP also relaxed the states that are stable or nearly so in a larger supercell, of 128 atoms whose images lie 15.9 Å apart, and corrected them likewise. That changed their energies by −0.01 eV at +1, +0.06 eV at 0 and +0.06 eV at −2. The results include those changes, while the structures, the relaxation that follows a capture and any other state's energy are the first cell's. Counting from the valence-band top, the first cell alone gave (+1/0) at 0.24 eV.", "No negative state was found to be stable in the gap (though the crossing (0/−2) lies only 0.16 eV inside the conduction band).", "At a charge of 0, it has 1 S at 2.05 Å and 2 Zn at 2.28 to 2.34 Å, and one S atom has moved 1.1 Å away from it. At a charge of +1, with one unpaired electron and 59% of the atoms' spin on two S, it has 1 S at 2.00 Å and 1 Zn at 2.35 Å, and one S atom has moved 0.9 Å away from it.", "At a charge of −2 it or the atoms near it can rearrange, but the best such structure that was found misses being stable by 0.32 eV where it comes nearest: it has 4 Zn at 2.25 to 2.32 Å.", "These energies put the crystal 5 meV per atom above its competing phases of other formulas, which is within the functional's error, so it is taken as level with them, which narrows the chemical potentials' range or fixes them. From its element at 0 K, whatever else that would form, it costs 0.26 eV less.", "At a charge of +1 the defect can capture an electron from the conduction-band bottom, which frees 2.16 eV. The atoms then move, by 2.5 amu^½ Å in mass-weighted distance, and give 0.28 eV to phonons, so the emission peaks at 1.87 eV. Of that relaxation, 0.09 eV is the correction for the cell's size, mostly for the ions' polarisation beyond it. The motion and its forces are only those within the cell. By the forces that set off that motion, the phonons' mean energy is 33 meV, and so the Huang–Rhys factor is 8.6. That makes the band 0.23 eV wide at half its height in the cold, and 0.30 eV at 300 K. The two states' parabolas cross 3.1 eV up, which is the classical barrier to capture without light. Any error in HSE06's gap passes into these energies. Stiff modes rule the phonons' mean energy, so the Huang–Rhys factor is a lower bound. In our tests in GaN, this method's emission peaks were 0.15 to 0.9 eV too low.", "These numbers aren't settled, and are only for information. With the Fermi level at the valence-band top, the formation energy came out at 2.13 eV at a charge of +2.", "The level (+1/0) lies inside r²SCAN's own valence band, and would leave the gap if it moved with that edge to HSE06's. Each charge's spin was chosen in PBEsol, at a k-point that splits degenerate levels, so a higher one may be the true one. Only its likeliest places were calculated, so a lower one may have been missed. Only the nearest neighbours are listed, so longer bonds may be left out. HSE06 often makes so wide a gap too narrow, by a few tenths of an eV or, in the widest, by over 2 eV, so levels may lie further from one edge or both than is given, and one just inside the true gap may be missed. The edges' error also passes into the formation energies of charged states, and of those with a shallow or localised carrier."]}, "run_times": {"this_property": ["Our DFT code, r²SCAN single point (16 atoms, 3×3×3 k-mesh): 11 s on 4 vCPUs (AMD EPYC).", "Our DFT code, HSE06 single point with band energies (16 atoms, 3×3×3 k-mesh, bands at 1 k-point): 40 s on 16 vCPUs (AMD EPYC).", "Our DFT code, r²SCAN single point with band energies (16 atoms, 4×4×4 k-mesh, bands at 4 k-points): 17 s on 4 vCPUs (AMD EPYC).", "Our DFT code, r²SCAN DFPT Γ-point phonons, permittivity and Born charges with their ground state (16 atoms, 4×4×4 k-mesh, further k-points of its own for the field's response): 63 s on 16 vCPUs (AMD EPYC).", "pydefect, finite-size charge corrections, 35 runs: 1 to 4 s each on 4 vCPUs, summing to 78 s.", "Its runs, timed or not, include those on the perfect crystal, and any on an element, but not those behind its hull of competing phases."]}}